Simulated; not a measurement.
{"formula": "ZnGa2Se2S2", "space_group": "C2", "property": "spin–orbit splittings at the band edges", "method": {"name": "r²SCAN with spin–orbit coupling", "program": "dft", "known_error": "In our tests on 11 semiconductors with no atom heavier than tellurium, r²SCAN's split-off energies were typically 5% under the measured ones (in Carrier and Wei, arXiv:cond-mat/0403409), while its gaps are usually too narrow, and its spin splittings have had only one test against measurement (Sakano et al., arXiv:1205.3005)."}, "notes": ["The bands, and so the gap, were made self-consistent with spin–orbit coupling, with no atom moved.", "The remaining notes are on the crystal's structure and ground state.", "The gap in r²SCAN is typically 20 to 30% too narrow, by our tests."], "structure": {"cell": {"a": 7.623, "b": 10.638, "c": 5.431, "beta": 134.11}, "sites": [["Zn", "2a", 0, 0, 0], ["Ga", "2a", 0, 0.4975, 0], ["Ga", "2b", 0, 0.7401, 0.5], ["Se", "4c", 0.2324, 0.3619, 0.4951], ["S", "4c", 0.2434, 0.6241, -0.0026]], "relaxed_in": "r²SCAN", "starting_structure": "a calculated one from the Open Quantum Materials Database"}, "values": {"r²SCAN_gap_without_the_coupling_eV": 2.33, "r²SCAN_gap_with_the_coupling_eV": 2.28, "valence_top_at": "Γ", "conduction_bottom_at": "Γ", "valence_split_off_energy_eV": 0.25, "valence_spin_splitting_meV": 0, "valence_spin_splitting_coefficient_α_eV_Å": 0.16, "conduction_spin_splitting_meV": 0, "conduction_spin_splitting_coefficient_α_eV_Å": 0.12}, "ground_state": {"method": "r²SCAN", "program": "dft", "energy_above_hull_meV_per_atom": 6, "magnetic_order": "none"}, "notes_on_the_results": {"notes": ["Without the coupling, the valence edge at Γ has three levels within 160 meV. With it, the second pair of levels there lies 130 meV lower than the first, and the third 339 meV lower. That fits one threefold level which the crystal field has split, with a split-off energy of 247 meV, though the levels' orbitals weren't examined.", "Without the coupling, the conduction edge isn't a threefold level that lies clear of the other bands, so it gets no split-off energy.", "Spins at the valence edge: the band's two branches lie within 1 meV of each other. Near Γ they part by 2αk, with a linear coefficient α of 0.16 eV Å along [3 0 1], 0.06 roughly along [1 0 3], and next to nothing at right angles to both. The spins mix Rashba's pattern with a radial one. Their component along any one axis makes up at most 87% of their squared length, with each direction of k weighted by its splitting squared. But the spin–orbit field that splits the branches keeps less to one axis than the spins do, since they follow it more fully along some axes than along others. The field's share, which is the largest α² over the sum of α² along α's three principal axes, is 84%, and counts as the overall share. Rashba's pattern makes up 76% of the spins' squared length, with the same weights.", "Spins at the conduction edge: the band's two branches lie within 1 meV of each other. Near Γ they part by 2αk, with a linear coefficient α of 0.12 eV Å along [1 0 2], 0.08 along [1 0 0], and next to nothing at right angles to both. The spins circle round the point at right angles to k, in Rashba's pattern. Their component along any one axis makes up at most 67% of their squared length, with each direction of k weighted by its splitting squared. Rashba's pattern makes up 97% of the spins' squared length, with the same weights."]}, "run_times": {"this_property": ["r²SCAN+SOC single point with band energies (7 atoms, 75 k-points, with a search for the band edges over many further k-points): 22 s on 16 vCPUs (AMD EPYC)."]}}